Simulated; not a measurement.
{"formula": "WNi8", "space_group": "I4/mmm", "property": "relaxed structure and formation energy", "method": {"name": "r²SCAN", "program": "dft", "known_error": "On magnetic metals in our tests, it missed measured formation enthalpies by 0.08 eV per atom and volumes by 2% on average. Its competing phases and elements may have used any of our builds. Put on one zero, their energies agreed within 0.13 meV per atom in nine of ten, but about one magnetic run in fifty ended in another state."}, "notes": ["A learned potential took the relaxation's first steps, and DFT finished it. No distortion of lower symmetry was looked for, except any that an order of spins or orbitals brings, so the crystal may be unstable against one.", "The values with spin–orbit coupling rest on a further run, with no atom moved and the spins started along c. All the others leave it out.", "The hull is built from a list of measured and predicted phases of these elements, in the same method. Most of those were relaxed by a learned potential and then loosely by DFT, which in a few left the potential's cell as it was.", "In our tests the cohesive energies of 22 transition metals missed by 0.4 eV per atom on average, and a compound carries its elements' errors in proportion.", "The states at the Fermi level are averaged over about 0.1 eV.", "A label such as Ni1 counts that element's sites, in the structure's order.", "The formation energy is relative to bcc W and ferromagnetic fcc Ni.", "Our list of phases has no other structure of this formula, so none was compared."], "caution": "Some of these results are doubtful; see the notes after them.", "values": {"formation_energy_eV_per_atom": -0.015, "energy_above_hull_meV_per_atom": 19, "cohesive_energy_eV_per_atom": 5.04, "band_gap_eV": 0.0, "states_at_fermi_level_per_eV_per_atom": 1.01, "unenhanced_sommerfeld_coefficient_mJ_per_K2_per_mol_of_atoms": 2.39, "density_g_per_cm3": 11.01, "volume_Å3_per_atom": 10.95, "magnetic_order": "ferromagnetic", "kind_of_order_is_decided_in_this_method": true, "net_moment_μB_per_formula_unit": 1.63, "formation_energy_with_spin_orbit_eV_per_atom": -0.013, "band_gap_with_spin_orbit_eV": 0.0, "states_at_fermi_level_with_spin_orbit_per_eV_per_atom": 1.0, "dimensions_of_bonding": 3, "is_polar": false, "nearest_neighbours_Å": {"Ni–Ni": 2.48, "W–Ni": 2.49}, "neighbours": {"W": "12 Ni (8 at 2.49 and 4 at 2.50 Å) [cuboctahedron]", "Ni1": "10 Ni (4 at 2.49 and 6 at 2.50 Å) and 2 W at 2.49 Å [cuboctahedron]", "Ni2": "11 Ni (5 at 2.48, 2 at 2.49 and 4 at 2.50 Å) and 1 W at 2.50 Å [cuboctahedron]"}, "shortest_distances_of_other_pairs_Å": {"W–W": 3.52}, "lowest_mixture_of_other_formulas": [{"formula": "WNi4", "space_group": "I4/m", "share_of_atoms": 0.556, "formation_energy_eV_per_atom": -0.061, "structure_is_from": "the Materials Project"}, {"formula": "Ni", "share_of_atoms": 0.444}], "energy_above_that_mixture_meV_per_atom": 19}, "structure": {"cell": {"a": 7.486, "c": 3.518}, "sites": [["W", "2a", 0, 0, 0], ["Ni", "8h", 0.333, 0.333, 0], ["Ni", "8i", 0.3345, 0, 0]], "relaxed_in": "r²SCAN", "before_relaxation": {"source": "a calculated one, made by putting other elements into a structure from the Materials Project or the Crystallography Open Database and relaxing it with the learned potential PET-OMat", "space_group": "I4/mmm", "cell": {"a": 7.528, "c": 3.571}, "sites": [["W", "2a", 0, 0, 0], ["Ni", "8h", 0.3332, 0.3332, 0], ["Ni", "8i", 0.3336, 0, 0]]}}, "notes_on_the_results": {"notes": ["The relaxed crystal is itself among the listed phases, one from Alexandria.", "DFT often gives a metal weak moments that the real one lacks, so this one's may not be real."]}, "run_times": {"relaxation_and_ground_state": ["The learned potential PET-OMat, first guess at the structure, which DFT may not use (9 atoms): 7 s on 4 vCPUs (AMD EPYC).", "r²SCAN single point, 25 runs: from 7 s (9 atoms, 81 k-points, spin-polarised) to 45 s (9 atoms, 320 k-points, spin-polarised, light settings) on 4 vCPUs, summing to 11 min.", "r²SCAN relaxation, 2 runs (9 atoms): 11 s (375 k-points, spin-polarised, 5 steps) and 13 s (1,029 k-points, 7 steps) on 16 vCPUs (AMD EPYC).", "r²SCAN single point, 7 runs (spin-polarised, light settings): from 77 s (18 atoms, 160 k-points) to 6.0 min (9 atoms, 320 k-points) on 4 vCPUs (Intel Xeon), summing to 29 min.", "r²SCAN single point, 2 runs (spin-polarised, light settings): 30 s (18 atoms, 160 k-points) and 2.8 min (9 atoms, 320 k-points) on 16 vCPUs (AMD EPYC).", "r²SCAN single point with band energies (9 atoms, 1,029 k-points, bands at 229 k-points, spin-polarised): 23 s on 16 vCPUs (Intel Xeon).", "r²SCAN single point with density of states (9 atoms, 192 k-points, 1,536-point k-mesh for the density of states, spin-polarised): 14 s on 16 vCPUs (AMD EPYC).", "r²SCAN+SOC single point with density of states (9 atoms, 192 k-points, 1,536-point k-mesh for the density of states): 34 s on 16 vCPUs (AMD EPYC).", "Together these used 4.0 vCPU-hours."]}}